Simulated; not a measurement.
{"formula": "Sc2IrCu", "space_group": "P4/mmm", "property": "Mössbauer parameters", "of": {"nucleus": "193Ir"}, "method": {"name": "r²SCAN", "program": "dft", "known_error": "These runs use's own PAW data, which differ from the ground state's."}, "notes": ["Spin–orbit coupling is left out, which can move the gradients at and beside Ir. In our tests it moved some heavy elements' by next to nothing, and Bi's in Bi₂Se₃ by over half."], "structure": {"cell": {"a": 3.188, "c": 6.605}, "sites": [["Sc", "2g", 0, 0, 0.2475], ["Ir", "1c", 0.5, 0.5, 0], ["Cu", "1d", 0.5, 0.5, 0.5]], "relaxed_in": "r²SCAN", "starting_structure": "a calculated one from the Open Quantum Materials Database"}, "values": {"sites": {"Ir": {"isomer_shift_mm_per_s": 1.41, "quadrupole_splitting_mm_per_s": 0.48, "Vzz_1e21_V_per_m2": 3.14, "asymmetry": 0, "Vzz_axis": "along c"}}}, "ground_state": {"method": "r²SCAN", "program": "dft", "energy_above_hull_meV_per_atom": 35, "magnetic_order": "none"}, "notes_on_the_results": {"notes": ["The parameters are for atoms at rest. Velocities are for the γ ray of 73 keV. The splitting has the sign of eQVzz, for the ground level's tabulated quadrupole moment Q of +751 mb (Stone, IAEA, INDC(NDS)-0833, 2021).", "By Löwdin's projections in the DFT code, Ir's d orbitals hold 8.13 electrons, and dxy + dx²−y² − (dxz + dyz)/2 − dz² is −0.07, with z along the axis of Vzz. These counts move charge from anions to cations, so they compare only between sites with like neighbours, and to about 0.03 electron. A positive imbalance makes Vzz more positive, but uneven p orbitals, which aren't counted, often outweigh it.", "The isomer shift is against Ir metal, from the density at the nucleus by a straight line that is fitted to the measured shifts of 7 sites. So few sites make the known error itself unsure, and five of them are complex ions, which we calculated in salts of our own choice.", "The remaining notes are on the crystal's structure and ground state.", "The crystal lies 35 meV per atom above another structure of this formula, one from the Materials Project in space group Fm-3m."]}, "run_times": {"this_property": ["r²SCAN single point with electric field gradients (4 atoms, 14,872 k-points): 1.9 min on 4 vCPUs (Intel Xeon).", "r²SCAN single point with electric field gradients on a coarser k-mesh as a check (4 atoms, 5,776 k-points): 30 s on 4 vCPUs (Intel Xeon).", "r²SCAN single point (4 atoms, 3,150 k-points): 31 s on 4 vCPUs (Intel Xeon).", "Together these used 12 vCPU-minutes."]}}